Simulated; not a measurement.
{"formula": "NaLiMnO3", "space_group": "C2/m", "property": "Bader charges", "method": {"name": "r²SCAN+U (U = 1.7 eV on Mn), with Bader's analysis of the density", "program": "our DFT code", "known_error": "In our tests on over 100 crystals, our DFT code's and VASP's mean charges of an element differed by 0.01 e in the median, and by about 0.3 e at most, in perchlorates, where our DFT code's match a calculation with all the electrons."}, "notes": ["A Bader charge is not an oxidation state: in a salt it's usually smaller, and in an alloy it also counts how the atoms share the space.", "Our own script averages the atoms' charges, and gives any maximum of the density on a bond between two like atoms of a non-metal or metalloid to those atoms.", "The remaining notes are on the crystal's structure and ground state.", "In our tests on oxides, the gap in r²SCAN with a U missed measured ones by 0.5 eV on average, and was about as often too wide as too narrow.", "r²SCAN+U can choose the wrong magnetic order, or give one to a crystal that really has none."], "structure": {"cell": {"a": 5.138, "b": 8.85, "c": 5.411, "beta": 113.06}, "sites": [["Na", "2a", 0, 0, 0], ["Na", "2d", 0, 0.5, 0.5], ["Li", "4g", 0, 0.3366, 0], ["Mn", "4h", 0, 0.1672, 0.5], ["O", "4i", 0.2169, 0, 0.7173], ["O", "8j", 0.2237, 0.1927, 0.2844]], "relaxed_in": "r²SCAN+U (U = 1.7 eV on Mn)", "starting_structure": "a calculated one from the Open Quantum Materials Database"}, "values": {"mean_charges_e": {"Na": 0.85, "Li": 0.91, "Mn": 1.97, "O": -1.24}, "mean_basin_volumes_Å3": {"Na": 6.8, "Li": 3.2, "Mn": 6.8, "O": 13.3}}, "ground_state": {"method": "r²SCAN+U", "program": "our DFT code", "energy_above_hull_meV_per_atom": 58, "magnetic_order": "antiferromagnetic"}, "run_times": {"this_property": ["Our DFT code, r²SCAN+U single point with Bader charges (24 atoms, 225 k-points, spin-polarised): 39 s on 16 vCPUs (Intel Xeon)."]}}